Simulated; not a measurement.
{"formula": "BaGa4Se7", "space_group": "Pc", "property": "surface energy and band edges", "of": {"face": "(0 1 2)", "terminations": ["2 Se (out of GaSe2), with Ga at 0.19 Å, Se at 0.86 Å and Se at 1.31 Å beneath it as cut", "Se, with Se at 0.24 Å, Ga at 0.48 Å, 2 Se at 0.60 Å, Ga (out of GaSe2) at 0.91 Å and Ga at 1.71 Å beneath it as cut"]}, "method": {"name": "r²SCAN+rVV10 on a slab", "program": "dft"}, "notes": ["The cut isn't flat, but goes round some atoms.", "The slab's two sides differ, so its energy and stress are their means, and any pair of numbers is in the order of the terminations.", "The slab is bare and stoichiometric. A learned potential (PET-OMat) chose its cut.", "The remaining notes are on the crystal's structure and ground state.", "The gap in r²SCAN+rVV10 is typically 20 to 30% too narrow, by our tests."], "caution": "Some of these results are doubtful; see the notes after them.", "structure": {"cell": {"a": 7.648, "b": 6.523, "c": 14.711, "beta": 121.09}, "sites": [["Ba", "2a", 0, 0.1457, 0], ["Ga", "2a", 0.0737, 0.3431, 0.3194], ["Ga", "2a", 0.3287, 0.1359, 0.8219], ["Ga", "2a", 0.558, 0.3351, 0.3059], ["Ga", "2a", 0.5669, 0.4896, 0.0471], ["Se", "2a", 0.2387, 0.3928, 0.5048], ["Se", "2a", 0.2366, 0.481, 0.7373], ["Se", "2a", 0.4673, 0.0097, 0.2231], ["Se", "2a", 0.5622, 0.1339, 0.0082], ["Se", "2a", 0.7492, 0.4696, 0.7429], ["Se", "2a", 0.7826, 0.3514, 0.4929], ["Se", "2a", 0.9968, 0.0041, 0.7672]], "relaxed_in": "r²SCAN+rVV10", "starting_structure": "a measured one from the Crystallography Open Database", "slab": {"atoms": 120, "thickness_A": 22.7, "surface_cell": {"a": 7.65, "b": 18.14, "gamma": 89.8}}}, "values": {"mean_surface_energy_J_per_m2": null, "ionisation_energy_eV": null, "electron_affinity_eV": null}, "ground_state": {"method": "r²SCAN+rVV10", "program": "dft", "energy_above_hull_meV_per_atom": 2, "magnetic_order": "none"}, "notes_on_the_results": {"notes": ["As cut, the slab has an electric field inside, from a polar cut or from charge that passes between its sides, and it wasn't relaxed. Another termination of this face needn't have one. Such a field tilts a slab's levels, and makes its energy depend on its thickness. So its figures are unreliable, and none is given as a value.", "The cut breaks 4.3 Ga–Se (2.36 to 2.49 Å) and 3.6 Ba–Se (3.50 to 3.87 Å) bonds per nm², besides 3.6 Ba–Se (3.94 to 4.13 Å) contacts, for the two new faces together."], "on_the_method": {"known_error": "None applies, since it gives no value."}}, "run_times": {"this_property": ["The learned potential PET-OMat, first guess at the structure, which DFT may not use (24 atoms): 14 s on 4 vCPUs (AMD EPYC).", "The learned potential PET-OMat, screening and relaxations of candidate slabs, 7 runs: from 1.7 min (at most 128 atoms, 1 face) to 10 min (at most 128 atoms, 12 faces) on 16 vCPUs, summing to 29 min.", "r²SCAN+rVV10 single point, 37 runs: from 11 s (48 atoms, 2 k-points, cell with vacuum) to 13 min (120 atoms, 24 k-points, cell with vacuum) on 16 vCPUs (AMD EPYC), summing to 98 min.", "r²SCAN+rVV10 relaxation in a fixed cell, 7 runs (cell with vacuum): from 70 s (48 atoms, 6 k-points, 7 steps) to 5.7 min (72 atoms, 15 k-points, 6 steps) on 16 vCPUs (AMD EPYC), summing to 17 min.", "r²SCAN+rVV10 single point with band energies, 3 runs (72 atoms, bands at 17 k-points, cell with vacuum): from 3.5 min (6 k-points) to 7.3 min (32 k-points) on 16 vCPUs (AMD EPYC), summing to 15 min.", "r²SCAN+rVV10 single point with band energies (24 atoms, 18 k-points, bands at 1 k-point): 23 s on 4 vCPUs (AMD EPYC).", "HSE06 single point with band energies (24 atoms, 18 k-points, bands at 3 k-points): 47 s on 32 vCPUs (AMD EPYC).", "HSE06 single point, 3 runs (48 atoms, cell with vacuum): from 88 s (2 k-points) to 9.3 min (6 k-points) on 16 vCPUs (AMD EPYC), summing to 12 min.", "Together these used 46 vCPU-hours.", "These runs were for 10 cuts of its faces together."]}}